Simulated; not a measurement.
{"formula": "AgZnAl2", "space_group": "P4mm", "property": "Bader charges", "method": {"name": "r²SCAN, with Bader's analysis of the density", "program": "our DFT code", "known_error": "In our tests on over 100 crystals, our DFT code's and VASP's mean charges of an element differed by 0.01 e in the median, and by about 0.3 e at most, in perchlorates, where our DFT code's match a calculation with all the electrons."}, "notes": ["A Bader charge is not an oxidation state: in a salt it's usually smaller, and in an alloy it also counts how the atoms share the space.", "Our own script averages the atoms' charges, and gives any maximum of the density on a bond between two like atoms of a non-metal or metalloid to those atoms.", "Electrons between the atoms, as in an electride, count as an atom's unless the density has a maximum there."], "caution": "The crystal's structure or ground state is in some doubt; see the notes after the results.", "structure": {"cell": {"a": 2.815, "c": 8.007}, "sites": [["Ag", "1a", 0, 0, 0], ["Zn", "1b", 0.5, 0.5, 0.2516], ["Al", "1a", 0, 0, 0.4918], ["Al", "1b", 0.5, 0.5, 0.7476]], "relaxed_in": "r²SCAN", "starting_structure": "a calculated one from the Alexandria database"}, "values": {"mean_charges_e": {"Ag": -0.47, "Zn": -0.18, "Al": 0.32}, "mean_basin_volumes_Å3": {"Ag": 18.6, "Zn": 15.6, "Al": 14.7}}, "ground_state": {"method": "r²SCAN", "program": "our DFT code", "energy_above_hull_meV_per_atom": 45, "magnetic_order": "none"}, "notes_on_the_results": {"notes": ["The remaining notes are on the crystal's structure and ground state.", "Another structure of this formula, one from Alexandria in space group R-3m, lies 15 meV per atom below the crystal."]}, "run_times": {"this_property": ["Our DFT code, r²SCAN single point with Bader charges (4 atoms, 3,380 k-points): 39 s on 4 vCPUs (Intel Xeon)."]}}